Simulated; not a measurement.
{"formula": "Sc2C", "space_group": "P6_3/mmc", "property": "plasma frequency and Fermi velocity", "method": {"name": "r²SCAN", "program": "The DFT code and BoltzTraP2 26.3.1", "known_error": "In our tests on 28 metals, its plasma frequencies missed the measured ones by 13% in the median and were mostly too high, most of all in the magnets Fe and FeSn, at 1.7 and 2.6 times the measured."}, "notes": ["BoltzTraP2 interpolated the bands from 176 irreducible k-points. The sums over the Fermi surface are at 300 K, without spin–orbit coupling. The plasma frequency is Drude's, unscreened. All electrons are taken to have one mean free path λ, which isn't calculated. Correlations that make electrons heavier are left out.", "These are the figures of the magnetic order that is given, and can change much with that order."], "caution": "The crystal's structure or ground state is in some doubt; see the notes after the results.", "values": {"plasma_frequency_eV": 2.1, "rms_fermi_velocity_1e5_m_per_s": 2.69, "resistivity_times_mean_free_path_1e-16_ohm_m2": 30.9, "lowest_plasma_frequency_eV": 1.49, "highest_plasma_frequency_eV": 2.35, "resistivity_times_mean_free_path_along_best_axis_1e-16_ohm_m2": 24.3, "resistivity_times_mean_free_path_along_worst_axis_1e-16_ohm_m2": 67.2, "spin_polarisation_of_current_percent": 11}, "structure": {"cell": {"a": 3.308, "c": 11.415}, "sites": [["Sc", "4f", "1/3", "2/3", 0.1077], ["C", "2a", 0, 0, 0]], "relaxed_in": "r²SCAN", "starting_structure": "a calculated one from the Alexandria database"}, "ground_state": {"method": "r²SCAN", "program": "dft", "energy_above_hull_meV_per_atom": 46, "magnetic_order": "ferromagnetic", "kind_of_order_is_decided_in_this_method": false}, "notes_on_the_results": {"notes": ["The plasma frequency is 2.35 eV in the ab plane and 1.49 along c, with a root mean square of 2.10.", "The resistivity times λ is 24.3 × 10⁻¹⁶ Ω m² in the ab plane and 67.2 along c, with a harmonic mean of 30.9.", "The mean plasma frequency is 1.57 eV for the majority spin and 1.40 eV for the minority spin, which add in squares. In these sums the two spins have 0.21 and 0.21 states per eV and atom, with root-mean-square velocities of 2.86 and 2.51 × 10⁵ m/s. With one relaxation time, the current's spin polarisation is 11%, in favour of the majority spin.", "The remaining notes are on the crystal's structure and ground state.", "The crystal lies 46 meV per atom above another structure of this formula, one built by analogy with a form of Lu₂C, in space group R-3m.", "The magnetic order is undecided, since the lowest states are too close to rank with confidence. DFT often gives a metal weak moments that the real one lacks, so this one's may not be real."]}, "run_times": {"this_property": ["r²SCAN single point with band energies (6 atoms, 1,125 k-points, bands at 72 k-points, spin-polarised): 20 s on 4 vCPUs (AMD EPYC).", "r²SCAN single point with band energies, 2 runs (6 atoms, 1,125 k-points, spin-polarised): 7 s (bands at 320 k-points) and 11 s (bands at 176 k-points) on 16 vCPUs (AMD EPYC).", "BoltzTraP2, band interpolation and Boltzmann transport, 2 runs (6 atoms, 8 bands): 4 s (72 irreducible k-points) and 4 s (176 irreducible k-points) on 4 vCPUs (Intel Xeon).", "Together these used 6.7 vCPU-minutes."]}}